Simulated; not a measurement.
{"formula": "Cu2OF2", "space_group": "Fddd", "property": "band gap", "method": {"name": "HSE06, without phonons or spin–orbit coupling", "program": "our DFT code", "known_error": "In our tests on nine magnetic oxides of copper, HSE06's gap was always wider than the measured one, by 1.4 eV on average."}, "notes": ["Whether the gap is direct is judged in the zone of the magnetic cell, which is twice as large as the crystal's primitive cell and folds its bands.", "Excitations within a partly filled d shell can absorb light far below this gap.", "The remaining notes are on the crystal's structure and ground state.", "r²SCAN can choose the wrong magnetic order, or give one to a crystal that really has none."], "caution": "The crystal's structure or ground state is in some doubt; see the notes after the results.", "values": {"band_gap_eV": 4.12, "gap_type": "indirect", "least_direct_gap_eV": 4.15, "sizes_of_the_largest_moments_within_atomic_spheres_μB": {"Cu": 0.76, "F": 0.11}}, "structure": {"origin_choice": 2, "cell": {"a": 6.073, "b": 9.506, "c": 10.117}, "sites": [["Cu", "16c", 0, 0, 0], ["O", "8a", 0.125, 0.125, 0.125], ["F", "16g", 0.125, 0.125, 0.3802]], "relaxed_in": "r²SCAN", "starting_structure": "a calculated one from the Materials Project"}, "ground_state": {"method": "r²SCAN", "program": "our DFT code", "energy_above_hull_meV_per_atom": 70, "band_gap_eV": 1.44, "magnetic_order": "antiferromagnetic"}, "repeats": [{"of": "relaxation and ground state", "report": ["VASP relaxed Cu₂OF₂ again in r²SCAN, from our DFT code's structure but with its own starting spins, with VASP's own PAW files and energies of the elements. Our DFT code's values are in brackets.", "It has space group Fddd, with a = 6.071 Å (6.073 Å), b = 9.503 Å (9.506 Å), c = 10.120 Å (10.117 Å).", "Formation energy: −1.351 eV per atom (−1.344).", "Volume: 14.60 Å³ per atom (14.60).", "Gap in HSE06: 4.15 eV (4.12).", "Gap in r²SCAN: 1.43 eV (1.44).", "Net moment: 0.00 μB per formula unit (0.00).", "Largest site moment: 0.67 μB (0.67).", "Magnetism: antiferromagnetic, with no net moment. Spins are opposed in half of the Cu–Cu pairs at 2.82 Å and in half at 2.95 Å. The spins form (102) layers 1.0 Å apart, two up and two down. The moments within atomic spheres, whose radii are about 0.4 of each atom's shortest bond and so grow with it, are Cu ±0.67; F ±0.13 and 0.00 μB.", "This is the lowest state found from 12 collinear starts. On the structure relaxed from parallel spins, rougher runs with fewer k-points give the states these energies in meV per Cu, by the share of Cu–Cu pairs that are opposed: this order (half at 2.82 Å, half at 2.96 Å and all at 3.45 Å), −21; half at 2.82 Å, none at 2.96 Å and half at 3.45 Å, −21; half at 2.82 Å, all at 2.96 Å and half at 3.45 Å, −13.8; all at 2.82 Å, none at 2.96 Å and all at 3.45 Å, −9.9; parallel, 0. With each relaxed and with the full k-points, this state lies 18.9 meV per Cu below parallel spins. The list leaves out further states, from −8.0 up.", "For the gap, VASP ran HSE06 on a coarse k-mesh. Its gap is corrected by the change in our DFT code's from that mesh to the ground state's, which is +0.01 eV."], "run_times": {"this_calculation": ["The learned potential PET-OMat, finite-difference Hessian to precondition DFT's relaxation, 2 runs: 8 s (10 atoms) and 11 s (20 atoms) on 4 vCPUs (AMD EPYC).", "Our DFT code, HSE06 single point with band energies (20 atoms, 2 k-points, bands at 2 k-points, spin-polarised): 12 s on 16 vCPUs (AMD EPYC)."]}}, {"of": "a hybrid functional", "report": ["VASP repeated HSE06 on the ground state's structure, at the same band edges, and found a gap of 4.15 eV. It ran on a coarse k-mesh. Its gap is corrected by the change in our DFT code's from that mesh to a finer one, which is +0.01 eV and is included in that figure.", "Moments in HSE06: Cu 0.77 (0.67 before) μB, with a net moment of 0.00 μB per formula unit."], "run_times": {"this_calculation": ["Our DFT code, HSE06 single point with band energies (20 atoms, 2 k-points, bands at 2 k-points, spin-polarised): 12 s on 16 vCPUs (AMD EPYC)."]}}], "notes_on_the_results": {"notes": ["The remaining notes are on the crystal's structure and ground state.", "The crystal lies 70 meV per atom above another structure of this formula, one from our own calculations in space group C2/c."]}, "run_times": {"this_property": ["Our DFT code, HSE06 single point with band energies (20 atoms, 36 k-points, bands at 5 k-points, spin-polarised): 68 s on 16 vCPUs (AMD EPYC)."]}}